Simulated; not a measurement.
{"formula": "Ag3TaF8", "space_group": "C222", "property": "relaxed structure and formation energy", "method": {"name": "r²SCAN+rVV10", "program": "dft", "known_error": "On layered crystals in our tests, it missed measured formation enthalpies by 0.08 eV per atom and volumes by 1.9% on average; but in 131 F-rich crystals, r²SCAN+rVV10, mostly without a U, made every volume smaller than the measured one, by 6% on average. Its competing phases and elements may have used any of our builds. Put on one zero, their energies agreed within 0.13 meV per atom in nine of ten, but about one magnetic run in fifty ended in another state."}, "notes": ["The values with spin–orbit coupling rest on a further run, with no atom moved. All the others leave it out.", "The hull is built from a list of measured and predicted phases of these elements, in the same method. Most of those were relaxed by a learned potential and then loosely by DFT, which in a few left the potential's cell as it was.", "In our tests the cohesive energies of 22 transition metals missed by 0.4 eV per atom on average, and a compound carries its elements' errors in proportion.", "A label such as Ag1 counts that element's sites, in the structure's order.", "The formation energy is relative to fcc Ag, bcc Ta and F₂ molecules.", "r²SCAN+rVV10 puts Cu's and Ag's filled d levels too high, so such a compound's gap is typically 1 to 2 eV too narrow, and can close."], "caution": "Some of these results are doubtful; see the notes after them.", "values": {"formation_energy_eV_per_atom": -2.237, "energy_above_hull_meV_per_atom": 161, "cohesive_energy_eV_per_atom": 4.31, "band_gap_eV": 1.94, "gap_is_direct": true, "least_direct_gap_eV": 1.94, "density_g_per_cm3": 5.49, "volume_Å3_per_atom": 16.55, "magnetic_order": "none", "formation_energy_with_spin_orbit_eV_per_atom": -2.233, "band_gap_with_spin_orbit_eV": 1.89, "least_direct_gap_with_spin_orbit_eV": 1.9, "dimensions_of_bonding": 3, "is_polar": false, "nearest_neighbours_Å": {"Ta–F": 1.89, "Ag–F": 2.11}, "neighbours": {"Ag1": "2 F at 2.11 Å (180° apart) and 4 Ag at 2.97 Å", "Ag2": "4 F (2 at 2.30 and 2 at 2.37 Å) and 2 Ag at 2.97 Å [AgF₄, with angles of 78, 108, 114 and 120°]", "Ta": "6 F (2 at 1.89 and 4 at 1.92 Å) [TaF₆ octahedron, angles 87 to 93°]", "F1": "3 Ag (1 at 2.11 and 2 at 2.30 Å)", "F2": "1 Ta at 1.89 Å", "F3": "1 Ta at 1.92 Å and 1 Ag at 2.37 Å (Ta–F–Ag 117°)"}, "shortest_distances_of_other_pairs_Å": {"Ag–Ta": 3.66}, "lowest_mixture_of_other_formulas": [{"formula": "AgTaF6", "space_group": "P4_2/mcm", "share_of_atoms": 0.667, "formation_energy_eV_per_atom": -2.973, "structure_is_from": "the Materials Project"}, {"formula": "AgF", "space_group": "P6_3/mmc", "share_of_atoms": 0.333, "formation_energy_eV_per_atom": -1.169, "structure_is_from": "our own calculations"}], "energy_above_that_mixture_meV_per_atom": 135}, "structure": {"cell": {"a": 5.731, "b": 7.6, "c": 9.123}, "sites": [["Ag", "2a", 0, 0, 0], ["Ag", "4k", 0.25, 0.25, 0.8046], ["Ta", "2d", 0, 0, 0.5], ["F", "4g", 0, 0.2771, 0], ["F", "4h", 0, 0.2487, 0.5], ["F", "8l", 0.2298, -0.0018, 0.6526]], "relaxed_in": "r²SCAN+rVV10", "before_relaxation": {"source": "a calculated one from the Alexandria database", "space_group": "C222", "cell": {"a": 6.055, "b": 10.725, "c": 7.946}, "sites": [["Ag", "2a", 0, 0, 0], ["Ag", "4k", 0.25, 0.25, 0.7912], ["Ta", "2d", 0, 0, 0.5], ["F", "4g", 0, 0.199, 0], ["F", "4h", 0, 0.1809, 0.5], ["F", "8l", 0.2236, 0.0148, 0.6716]]}}, "notes_on_the_results": {"notes": ["DFT reaches this structure both by itself and after a learned potential has taken the relaxation's first steps. No distortion of lower symmetry was looked for, except any that an order of spins or orbitals brings, so the crystal may be unstable against one.", "The crystal's relaxation moved far from the starting structure.", "Through its 2 F, Ag1 shares corners with 4 Ag (Ag–F–Ag 85°). Through its 4 F, Ag2 shares corners with 4 Ag (Ag–F–Ag 85 to 170°) and 2 Ta. Through its 6 F, Ta shares corners with 4 Ag.", "The crystal's strongest bonds, judged by their lengths, formed layers before its relaxation, and now form a three-dimensional network. A bond that joins them, Ag–F, has shortened from 2.70 to 2.37 Å.", "The crystal lies 161 meV per atom above another structure of this formula, one built by analogy with a form of Na₃TaF₈, in space group C2/c. That structure has a formation energy of −2.398 eV per atom and 13.2 Å³ per atom, and is listed with 24 atoms in its primitive cell. On its own mesh of k-points, that structure's gap is 2.5 eV in r²SCAN+rVV10.", "The AgF in the mixture lies 30 meV per atom below a measured form, which is in space group Fm-3m (COD 9008598).", "No moments survive from a start with parallel spins.", "The band gap is direct, at Γ. The valence bands are as high at the zone-boundary point k = (0, 1, 0), to within 0.01 eV. Here k is in the reciprocal axes of the conventional cell."]}, "run_times": {"relaxation_and_ground_state": ["The learned potential PET-MAD, first guess at the structure, which DFT may not use (12 atoms): 15 s on 4 vCPUs (AMD EPYC).", "r²SCAN+rVV10 single point, 4 runs (12 atoms): from 9 s (32 k-points) to 21 s (196 k-points) on 4 vCPUs (AMD EPYC), summing to 68 s.", "r²SCAN+rVV10 relaxation, 4 runs (12 atoms): from 10 s (32 k-points, 2 steps) to 37 s (48 k-points, 11 steps) on 4 vCPUs (AMD EPYC), summing to 88 s.", "r²SCAN+rVV10 single point with band energies (12 atoms, 48 k-points, bands at 71 k-points): 9 s on 16 vCPUs (AMD EPYC).", "r²SCAN+rVV10 single point with band energies (12 atoms, 48 k-points, bands at 20 k-points): 15 s on 4 vCPUs (AMD EPYC).", "r²SCAN+rVV10+SOC single point with band energies (12 atoms, 32 k-points, bands at 10 k-points): 9 s on 16 vCPUs (AMD EPYC).", "Together these used 17 vCPU-minutes."]}}